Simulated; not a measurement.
{"formula": "Cs4U3Mo3O20", "space_group": "P1", "property": "Bader charges", "method": {"name": "r²SCAN, with Bader's analysis of the density", "program": "our DFT code", "known_error": "In our tests on over 100 crystals, our DFT code's and VASP's mean charges of an element differed by 0.01 e in the median, and by about 0.3 e at most, in perchlorates, where our DFT code's match a calculation with all the electrons."}, "notes": ["Sites are numbered by element in the order of the structure's list, and are given only where an element's atoms differ by 0.05 e or more.", "A Bader charge is not an oxidation state: in a salt it's usually smaller, and in an alloy it also counts how the atoms share the space.", "Our own script averages the atoms' charges, and gives any maximum of the density on a bond between two like atoms of a non-metal or metalloid to those atoms.", "The values leave out spin–orbit coupling.", "The remaining notes are on the crystal's structure and ground state.", "Where empty 5f levels set the gap, that in r²SCAN can be far narrower than a hybrid functional's, and we haven't tested it against measurement.", "With spin–orbit coupling a gap in r²SCAN is usually too narrow, so it needn't be nearer the real one than the gap without."], "structure": {"cell": {"a": 7.633, "b": 7.928, "c": 9.792, "alpha": 79.46, "beta": 81.96, "gamma": 87.88}, "sites": [["Cs", "1a", 0, 0, 0], ["Cs", "1a", 0.0064, 0.5317, 0.7733], ["Cs", "1a", 0.2085, 0.4606, 0.2383], ["Cs", "1a", 0.8819, 0.0128, 0.48], ["U", "1a", 0.4981, 0.7667, 0.8788], ["U", "1a", 0.5039, 0.2787, 0.8893], ["U", "1a", 0.5351, 0.5974, 0.5327], ["Mo", "1a", 0.3751, 0.0925, 0.6117], ["Mo", "1a", 0.4361, 0.9431, 0.2331], ["Mo", "1a", 0.7227, 0.4713, 0.1724], ["O", "1a", 0.1501, 0.0977, 0.6688], ["O", "1a", 0.2081, 0.9353, 0.2774], ["O", "1a", 0.2651, 0.7122, 0.9249], ["O", "1a", 0.2712, 0.3235, 0.9421], ["O", "1a", 0.2995, 0.5994, 0.524], ["O", "1a", 0.387, 0.1261, 0.43], ["O", "1a", 0.4188, 0.0375, 0.8454], ["O", "1a", 0.4739, 0.8719, 0.6377], ["O", "1a", 0.4827, 0.7973, 0.114], ["O", "1a", 0.4897, 0.2866, 0.6333], ["O", "1a", 0.5085, 0.1439, 0.1289], ["O", "1a", 0.5221, 0.5465, 0.7619], ["O", "1a", 0.5686, 0.8458, 0.3652], ["O", "1a", 0.5768, 0.4776, 0.3325], ["O", "1a", 0.5969, 0.4878, 0.0239], ["O", "1a", 0.7331, 0.8158, 0.8362], ["O", "1a", 0.7382, 0.2353, 0.846], ["O", "1a", 0.7732, 0.6018, 0.5275], ["O", "1a", 0.8536, 0.2868, 0.1945], ["O", "1a", 0.8693, 0.6388, 0.1403]], "relaxed_in": "r²SCAN", "starting_structure": "a measured one from the Crystallography Open Database"}, "values": {"mean_charges_e": {"Cs": 0.92, "U": 3.05, "Mo": 2.72, "O": -1.05}, "charges_of_unlike_sites_e": {"O1": -0.98, "O2": -0.99, "O3": -0.99, "O4": -1.0, "O5": -0.98, "O6": -0.98, "O7": -1.19, "O8": -1.14, "O9": -1.08, "O10": -1.14, "O11": -1.09, "O12": -1.17, "O13": -1.07, "O14": -1.09, "O15": -1.15, "O16": -1.0, "O17": -0.99, "O18": -0.98, "O19": -1.01, "O20": -0.97}, "mean_basin_volumes_Å3": {"Cs": 37.3, "U": 14.3, "Mo": 10.7, "O": 16.9}}, "ground_state": {"method": "r²SCAN", "program": "our DFT code", "energy_above_hull_meV_per_atom": 0, "magnetic_order": "none"}, "notes_on_the_results": {"notes": ["The basins leave out 2% of the cell, where the density is under 0.001 electrons per bohr³."]}, "run_times": {"this_property": ["Our DFT code, r²SCAN single point with Bader charges (30 atoms, 75 k-points): 73 s on 16 vCPUs (AMD EPYC)."]}}